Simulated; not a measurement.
{"material": "LaIr3", "space_group": "R-3m (166)", "method": "Plane-wave PAW DFT in our DFT code, on a perfect, fully ordered crystal, which may really be disordered, or stable only at another pressure or temperature. The main method, r²SCAN, relaxed it at 0 K within its space group, and searched its primitive cell for a lower electronic or magnetic state. Its Fermi surface is in r²SCAN, PBEsol, LAK (the meta-GGA of Lebeda, Aschebrock and Kümmel), HSE06 and r²SCAN with spin–orbit coupling, all from that structure and any moments, with no further search. Spin–orbit coupling is left out unless it's named. The interpolated bands were cut into sheets at a row of energies, for a thermal mean at 295 K, and Chambers's formula was summed over the electrons' semiclassical orbits on them, without magnetic breakdown. Except in any section on phonons, the scattering isn't calculated. Every state is assumed to have either the same mean free path λ or the same relaxation time, whose size then cancels from the weak-field Hall coefficient. In r²SCAN, PBEsol, LAK, HSE06 and r²SCAN with spin–orbit coupling the sheets are the program's coarser ones, since the run with the usual ones failed. The Hall tensors for assumed scattering in r²SCAN, PBEsol, LAK, HSE06 and r²SCAN with spin–orbit coupling, at 295 K, and any bands' parts of them, come instead from further runs, in which our own code summed the weak-field limit of Chambers's formula over the sheets' triangles, with no orbits. Those sheets were cut at the usual accuracy.", "definitions": "The Hall tensor R is that of E = (R B) × J, and is negative for electrons. Its mean is a third of its trace. The Hall density is 1/|eR|, from that mean, and counts the carriers only for a single round pocket. ρλ is the resistivity times an equal path, and its mean is that of the mean conductivity. The Hall mobility is the size of the mean R over the mean resistivity, so in an anisotropic metal it mixes directions. It's left out where the anisotropy is extreme, or puts it above the mobility for every choice of axes. The ballistic conductance is per area of the named plane. x lies along a, y in the plane of a and b, and z at right angles to both.", "tests": "Our tests, as shares of a Hall tensor's largest component (or of 0.5e-10 m³/C, if that is more), for assumed scattering: in the main method, finer meshes and sheets moved about 4,000 metals' tensors at 0 K by a median 0.3%, about one in 100 by over 10%, and the worst by 56%. Our own sum over the triangles stands in for the orbits where the usual sheets failed, where ρλ differs over tenfold between directions, or where the tensors at 0 and 295 K lie very far apart. In PBEsol, VASP with BoltzTraP2 repeated 131 cells of up to 8 atoms within a median 2.5% for equal paths and 5% for equal times, though a tenth were over about 20% off, and the worst 73%. The finer settings moved the mean transverse magnetoresistance at 100 T nm by a median 0.3% of itself and up to 20%, where it's over 0.001%. HSE06's k-mesh is twice as coarse as the others', and neither it nor the phonons' meshes were tested.", "lab_check": "Our Hall coefficients missed their lab check, which was fixed beforehand for equal paths. In 15 nonmagnetic compounds at room temperature, two of them silicides and none an aluminide, the main method's differed from the measured ones by a median 59%, with one sign wrong, and 5 of 14 elements' signs were wrong too. For equal times the compounds' differed by 57%, with no sign wrong. With the phonons' own scattering they differed by 39%, with no sign wrong, in the 14 that gave a value. Most of the measurements are of films or were read off figures, and three doubtful ones were left out. Other studies of three of our worst misses, which we looked for only afterwards, differ from those used by up to tenfold and lie nearer to ours, so these figures may overstate our errors up to twofold.", "series": ["The Ir–La system: Hall coefficients"], "doubts": ["Some of these results are doubtful; see the notes after them."], "with_the_phonons'_scattering": "Its phonons weren't calculated, so its stability is unchecked too.", "Hall_coefficient_at_295_K_for_assumed_scattering_1e-10_m3_C": {"r²SCAN": {"equal_mean_free_paths": {"field along a": 1.38, "field along c": 2.03, "mean": 1.6}, "equal_relaxation_times": {"field along a": 2.53, "field along c": 3.26, "mean": 2.78}}, "PBEsol": {"equal_mean_free_paths": {"field along a": 1.48, "field along c": 1.85, "mean": 1.61}, "equal_relaxation_times": {"field along a": 2.45, "field along c": 3.3, "mean": 2.73}}, "LAK": {"equal_mean_free_paths": {"field along a": 1.98, "field along c": 1.62, "mean": 1.86}, "equal_relaxation_times": {"field along a": 3.25, "field along c": 3.56, "mean": 3.35}}, "HSE06": {"equal_mean_free_paths": {"field along a": 1.72, "field along c": 2.82, "mean": 2.09}, "equal_relaxation_times": {"field along a": 3.72, "field along c": 2.46, "mean": 3.3}}, "r²SCAN with spin–orbit coupling": {"equal_mean_free_paths": {"field along a": 1.66, "field along c": -0.448, "mean": 0.957}, "equal_relaxation_times": {"field along a": 5.45, "field along c": 2.0, "mean": 4.3}}}, "its_mean_for_equal_paths": {"sign": "All 5 methods with a value have it positive, though they share that assumption.", "range_across_methods_1e-10_m3_C": 1.13, "as_percent_of_their_mean_size": 70.0}, "from_that_mean": {"r²SCAN": {"sign": "as of holes", "Hall_density_1e22_per_cm3": 3.9, "Hall_density_per_atom": 0.723, "Hall_mobility_for_each_nm_of_path_cm2_V_s": 0.958}, "PBEsol": {"sign": "as of holes", "Hall_density_1e22_per_cm3": 3.89, "Hall_density_per_atom": 0.721, "Hall_mobility_for_each_nm_of_path_cm2_V_s": 0.982}, "LAK": {"sign": "as of holes", "Hall_density_1e22_per_cm3": 3.36, "Hall_density_per_atom": 0.622, "Hall_mobility_for_each_nm_of_path_cm2_V_s": 1.07}, "HSE06": {"sign": "as of holes", "Hall_density_1e22_per_cm3": 2.99, "Hall_density_per_atom": 0.555, "Hall_mobility_for_each_nm_of_path_cm2_V_s": 1.18}, "r²SCAN with spin–orbit coupling": {"sign": "as of holes", "Hall_density_1e22_per_cm3": 6.52, "Hall_density_per_atom": 1.21, "Hall_mobility_for_each_nm_of_path_cm2_V_s": 0.417}}, "by_band_in_r²SCAN_for_equal_paths": {"about": "The bands near the Fermi level, upwards in energy, but for those with next to no part. Two that a screw axis sticks together on a face of the zone count as one.", "bands": [{"percent_of_the_conductivity": 1.8, "part_of_the_mean_Hall_coefficient_1e-10_m3_C": 0.619}, {"percent_of_the_conductivity": 12.0, "part_of_the_mean_Hall_coefficient_1e-10_m3_C": 2.37}, {"percent_of_the_conductivity": 40.4, "part_of_the_mean_Hall_coefficient_1e-10_m3_C": 0.934}, {"percent_of_the_conductivity": 40.4, "part_of_the_mean_Hall_coefficient_1e-10_m3_C": -0.856}, {"percent_of_the_conductivity": 5.4, "part_of_the_mean_Hall_coefficient_1e-10_m3_C": -1.47}]}, "magnetoresistance": {"about": "The rise of the resistivity in a field, in % and to no finer than 0.001, for equal paths. It depends only on the field times the path. A mean is over fields and currents along x, y and z. These values have no lab check.", "transverse_mean": {"r²SCAN": {"100 T nm": 3.9, "1000 T nm": 82.0}, "PBEsol": {"100 T nm": 4.0, "1000 T nm": 84.0}, "LAK": {"100 T nm": 3.6, "1000 T nm": 80.0}, "HSE06": {"100 T nm": 3.7, "1000 T nm": 74.0}, "r²SCAN with spin–orbit coupling": {"100 T nm": 2.3, "1000 T nm": 66.0}}, "longitudinal_mean": {"r²SCAN": {"100 T nm": 1.9, "1000 T nm": 31.0}, "PBEsol": {"100 T nm": 2.0, "1000 T nm": 32.0}, "LAK": {"100 T nm": 1.8, "1000 T nm": 30.0}, "HSE06": {"100 T nm": 1.8, "1000 T nm": 29.0}, "r²SCAN with spin–orbit coupling": {"100 T nm": 0.94, "1000 T nm": 20.0}}, "in_r²SCAN_at_100_T_nm": {"field along x": {"current along x": 1.9, "current along y": 3.3, "current along z": 4.4}, "field along y": {"current along x": 3.3, "current along y": 1.9, "current along z": 4.3}, "field along z": {"current along x": 4.0, "current along y": 4.0, "current along z": 1.8}}}, "Fermi_surface": {"r²SCAN": {"rho_lambda_1e-16_ohm_m2": {"along a": 16.6, "along c": 16.9, "mean": 16.7}, "mean_speed_1e5_m_s": 2.88, "ballistic_conductance_1e15_S_m2": {"(0001)": 0.423, "(10-10)": 0.444, "(11-20)": 0.443, "(10-11)": 0.445}}, "PBEsol": {"rho_lambda_1e-16_ohm_m2": {"along a": 16.3, "along c": 16.4, "mean": 16.4}, "mean_speed_1e5_m_s": 2.68, "ballistic_conductance_1e15_S_m2": {"(0001)": 0.437, "(10-10)": 0.452, "(11-20)": 0.451, "(10-11)": 0.453}}, "LAK": {"rho_lambda_1e-16_ohm_m2": {"along a": 17.5, "along c": 17.0, "mean": 17.3}, "mean_speed_1e5_m_s": 2.9, "ballistic_conductance_1e15_S_m2": {"(0001)": 0.417, "(10-10)": 0.423, "(11-20)": 0.421, "(10-11)": 0.425}}, "HSE06": {"rho_lambda_1e-16_ohm_m2": {"along a": 17.3, "along c": 18.6, "mean": 17.7}, "mean_speed_1e5_m_s": 3.57, "ballistic_conductance_1e15_S_m2": {"(0001)": 0.386, "(10-10)": 0.423, "(11-20)": 0.422, "(10-11)": 0.424}}, "r²SCAN with spin–orbit coupling": {"rho_lambda_1e-16_ohm_m2": {"along a": 22.2, "along c": 24.5, "mean": 22.9}, "mean_speed_1e5_m_s": 2.17, "ballistic_conductance_1e15_S_m2": {"(0001)": 0.301, "(10-10)": 0.33, "(11-20)": 0.331, "(10-11)": 0.329}}}, "at_0_K": {"Hall_coefficient_1e-10_m3_C": {"r²SCAN": {"equal_mean_free_paths": {"field along a": 0.628, "field along c": 5.46, "mean": 2.24}, "equal_relaxation_times": {"field along a": 1.41, "field along c": 4.32, "mean": 2.38}}}, "largest_change_of_a_component_with_finer_meshes_and_sheets_in_r²SCAN": {"equal_mean_free_paths": {"1e-10_m3_C": 0.008, "percent_of_the_largest_component": 0.1}, "equal_relaxation_times": {"1e-10_m3_C": 0.004, "percent_of_the_largest_component": 0.1}}}, "copper_calculated_likewise": {"Hall_coefficient_at_295_K_1e-10_m3_C": {"with_the_phonons'_scattering": {"r²SCAN": -0.399, "PBEsol": -0.389, "RPBE": -0.477}, "equal_mean_free_paths": {"r²SCAN": -0.357, "PBEsol": -0.358, "LAK": -0.35, "HSE06": -0.375}, "equal_relaxation_times": {"r²SCAN": -0.452, "PBEsol": -0.453, "LAK": -0.444, "HSE06": -0.472}}, "transverse_magnetoresistance_at_100_T_nm_percent": {"r²SCAN": 0.027, "PBEsol": 0.027, "LAK": 0.027, "HSE06": 0.028}}, "structure_in_r²SCAN": {"conventional_cell": {"lengths_A": [5.3864, 5.3864, 26.5714], "angles_deg": [90.0, 90.0, 120.0]}, "primitive_vectors_A": [[2.6932, 1.5549, 8.8571], [-2.6932, 1.5549, 8.8571], [0.0, -3.1098, 8.8571]], "fractional_sites": [["La", 0.0, 0.0, 0.0], ["La", 0.1395, 0.1395, 0.1395], ["La", 0.8605, 0.8605, 0.8605], ["Ir", 0.5, 0.5, 0.5], ["Ir", 0.3314, 0.3314, 0.3314], ["Ir", 0.6686, 0.6686, 0.6686], ["Ir", 0.5775, 0.085, 0.5775], ["Ir", 0.5775, 0.5775, 0.085], ["Ir", 0.085, 0.5775, 0.5775], ["Ir", 0.4225, 0.915, 0.4225], ["Ir", 0.915, 0.4225, 0.4225], ["Ir", 0.4225, 0.4225, 0.915]]}, "notes_on_the_results": {"doubts": ["In HSE06 the program warned of a possible lower state, with a gap or unpaired spins, though true metals can get that warning too. None was searched for.", "In r²SCAN, PBEsol, LAK and r²SCAN with spin–orbit coupling the Hall tensor's terms change sharply with energy, which our row of energies may not resolve, so at 295 K it may be 10% off or more."]}, "run_times": ["r²SCAN relaxation of the crystal, with a search for lower electronic states, in our DFT code (12 atoms): 257 s on 32 vCPUs (AMD EPYC).", "r²SCAN Fermi sheets at 295 K, with their orbits in a magnetic field, in our DFT code, in which at least one calculation stopped for want of memory: 188 s on 16 vCPUs (AMD EPYC).", "r²SCAN Fermi sheets at 295 K, with their orbits in a magnetic field, in our DFT code (12 atoms): 327 s on 16 vCPUs (Intel Xeon).", "r²SCAN Fermi sheets at 0 K, with their orbits in a magnetic field, in our DFT code, 2 runs (12 atoms): 71 to 655 s each on 16 vCPUs (AMD EPYC, Intel Xeon).", "PBEsol Fermi sheets at 295 K, with their orbits in a magnetic field, in our DFT code, in which at least one calculation stopped for want of memory: 221 s on 16 vCPUs (Intel Xeon).", "PBEsol Fermi sheets at 295 K, with their orbits in a magnetic field, in our DFT code (12 atoms): 99 s on 16 vCPUs (AMD EPYC).", "LAK Fermi sheets at 295 K, with their orbits in a magnetic field, in our DFT code, in which at least one calculation stopped for want of memory: 452 s on 16 vCPUs (Intel Xeon).", "LAK Fermi sheets at 295 K, with their orbits in a magnetic field, in our DFT code (12 atoms): 93 s on 16 vCPUs (AMD EPYC).", "HSE06 Fermi sheets at 295 K, with their orbits in a magnetic field, in our DFT code, in which at least one calculation stopped for want of memory: 214 s on 16 vCPUs (AMD EPYC).", "HSE06 Fermi sheets at 295 K, with their orbits in a magnetic field, in our DFT code (12 atoms): 239 s on 16 vCPUs (Intel Xeon).", "r²SCAN with spin–orbit coupling Fermi sheets at 295 K, with their orbits in a magnetic field, in our DFT code, in which at least one calculation stopped for want of memory: 843 s on 16 vCPUs (Intel Xeon).", "r²SCAN with spin–orbit coupling Fermi sheets at 295 K, with their orbits in a magnetic field, in our DFT code (12 atoms): 220 s on 16 vCPUs (AMD EPYC).", "r²SCAN Fermi sheets at 295 K, for the sum over their triangles, in our DFT code, in which at least one calculation stopped for want of memory: 368 s on 16 vCPUs (Intel Xeon).", "r²SCAN Fermi sheets at 295 K, for the sum over their triangles, in our DFT code (12 atoms): 750 s on 32 vCPUs (Intel Xeon).", "PBEsol Fermi sheets at 295 K, for the sum over their triangles, in our DFT code, in which at least one calculation stopped for want of memory: 186 s on 16 vCPUs (Intel Xeon 6975P-C).", "PBEsol Fermi sheets at 295 K, for the sum over their triangles, in our DFT code (12 atoms): 616 s on 32 vCPUs (Intel Xeon).", "LAK Fermi sheets at 295 K, for the sum over their triangles, in our DFT code, in which at least one calculation stopped for want of memory: 100 s on 16 vCPUs (AMD EPYC).", "LAK Fermi sheets at 295 K, for the sum over their triangles, in our DFT code (12 atoms): 1,212 s on 32 vCPUs (Intel Xeon).", "HSE06 Fermi sheets at 295 K, for the sum over their triangles, in our DFT code, in which at least one calculation stopped for want of memory: 326 s on 16 vCPUs (Intel Xeon 6975P-C).", "HSE06 Fermi sheets at 295 K, for the sum over their triangles, in our DFT code (12 atoms): 1,521 s on 32 vCPUs (Intel Xeon).", "r²SCAN with spin–orbit coupling Fermi sheets at 295 K, for the sum over their triangles, in our DFT code, in which at least one calculation stopped for want of memory: 428 s on 16 vCPUs (Intel Xeon).", "r²SCAN with spin–orbit coupling Fermi sheets at 295 K, for the sum over their triangles, in our DFT code (12 atoms): 708 s on 32 vCPUs (AMD EPYC)."]}